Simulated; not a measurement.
{"formula": "Sr2PtAg3Sn4", "space_group": "P-4m2", "property": "Bader charges", "method": {"name": "r²SCAN, with Bader's analysis of the density", "program": "our DFT code", "known_error": "In our tests on over 100 crystals, our DFT code's and VASP's mean charges of an element differed by 0.01 e in the median, and by about 0.3 e at most, in perchlorates, where our DFT code's match a calculation with all the electrons."}, "notes": ["Sites are numbered by element in the order of the structure's list, and are given only where an element's atoms differ by 0.05 e or more.", "A Bader charge is not an oxidation state: in a salt it's usually smaller, and in an alloy it also counts how the atoms share the space.", "Our own script averages the atoms' charges, and gives any maximum of the density on a bond between two like atoms of a non-metal or metalloid to those atoms.", "Electrons between the atoms, as in an electride, count as an atom's unless the density has a maximum there.", "The values leave out spin–orbit coupling."], "values": {"mean_charges_e": {"Sr": 1.44, "Pt": -1.19, "Ag": -0.56, "Sn": 0.0}, "charges_of_unlike_sites_e": {"Ag1": -0.42, "Ag2": -0.63, "Sn1": -0.1, "Sn2": -0.11, "Sn3": 0.1}, "mean_basin_volumes_Å3": {"Sr": 20.6, "Pt": 27.9, "Ag": 24.4, "Sn": 26.9}}, "structure": {"cell": {"a": 4.7, "c": 11.307}, "sites": [["Sr", "2g", 0, 0.5, 0.2376], ["Pt", "1a", 0, 0, 0], ["Ag", "1b", 0.5, 0.5, 0], ["Ag", "2g", 0, 0.5, 0.641], ["Sn", "1c", 0.5, 0.5, 0.5], ["Sn", "1d", 0, 0, 0.5], ["Sn", "2g", 0, 0.5, 0.8805]], "relaxed_in": "r²SCAN", "starting_structure": "a calculated one from the Alexandria database"}, "ground_state": {"method": "r²SCAN", "program": "our DFT code", "energy_above_hull_meV_per_atom": 56, "magnetic_order": "none"}, "run_times": {"this_property": ["Our DFT code, r²SCAN single point with Bader charges (10 atoms, 384 k-points): 49 s on 4 vCPUs (AMD EPYC)."]}}